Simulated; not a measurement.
{"formula": "Ba2CoWO6", "space_group": "Fm-3m", "property": "the electronic and static permittivities, Born charges and optical vibrations at Γ", "method": {"name": "the dielectric response, starting from the crystal as relaxed in r²SCAN+rVV10", "program": "our DFT code", "in_general": "Perturbation theory gives the electronic permittivity and, except in most magnets, the Born charges. Where it can't take the ground state's functional, another stands in. Harmonic vibrations give the ions' part. Against measurements, r²SCAN's electronic permittivity was typically 5% off (HSE06's 2%), at worst 31% high or 66% low, and the top frequency 3%. Across 120 crystals, r²SCAN's static permittivity was typically 4% off below 20, and 21% above. Our DFT code gives the electrons' response and force constants. A repeat uses VASP. Our own scripts take slopes where runs give only forces or Berry phases, impose symmetry and sum rules, find the modes, and apply Gonze and Lee's formulas."}, "structure": {"cell": {"a": 8.07}, "sites": [["Ba", "8c", 0.25, 0.25, 0.25], ["Co", "4a", 0, 0, 0], ["W", "4b", 0.5, 0.5, 0.5], ["O", "24e", 0.2611, 0, 0]], "relaxed_in": "r²SCAN+rVV10", "starting_structure": "a measured one from the Crystallography Open Database"}, "values": {"electronic_permittivity": null, "static_permittivity": null, "refractive_index": null, "birefringence": null, "lowest_optical_vibration_at_Γ_in_cm⁻¹": null, "highest_vibration_at_Γ_without_the_longitudinal_shift_in_cm⁻¹": null, "highest_vibration_at_Γ_with_the_longitudinal_shift_in_cm⁻¹": null}, "notes_on_the_results": {"notes": ["Permittivity: no result. With an atom moved, the Berry phase couldn't be found, as happens where a gap nearly closes."]}, "run_times": {"this_calculation": ["Our DFT code, r²SCAN+rVV10 single point with Berry-phase polarisation, stopped by an error, 2 runs (20 atoms, 7×7×7 k-mesh, spin-polarised): 52 to 63 s each on 16 vCPUs (AMD EPYC)."]}}